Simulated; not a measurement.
{"material": "monolayer BiOBr on TiTe₂", "family": "contacts to monolayer semiconductors", "design": {"channel": "BiOBr", "contact": "TiTe2", "face": null}, "system": "monolayer BiOBr on TiTe₂", "channel": "BiOBr", "contact": "TiTe₂", "contact_structure": "1T", "contact_face": "(0001)", "method": "One unstrained sheet on a slab of the contact, relaxed in r²SCAN+rVV10 by our DFT code, with 0.1 eV of Gaussian smearing, from a structure that the learned potential PET-MAD had chosen and relaxed. The Fermi level and the electrostatic potential are from r²SCAN+rVV10 single points in our DFT code. The work of separation is from r²SCAN+rVV10 single points on the whole and its two parts, in our DFT code. The free sheet's HSE06 band edges, from our DFT code, with spin–orbit shifts from HSE06 runs with and without the coupling in our DFT code, are placed by the electrostatic potential at the sheet's innermost atoms. The values are the cells' weighted mean. The check against measurements used spin–orbit shifts from r²SCAN+rVV10 in VASP, and wasn't repeated with the shifts that are used here.", "check_against_measurements": {"summary": "Against published spectra of 18 monolayers on clean conductors (such as those of Bruix et al.), hole barriers were 0.20 eV off (root mean square, and 0.64 at worst), and the change from one channel to another 0.13 eV off, while three monolayer transistors' electron barriers (Xing et al. and Liu et al.) were 0.16 to 0.63 eV under the calculated ones. The change from one contact to another is much less sure: in those spectra it was 0.23 eV off, no better than predicting no change (0.20), and in devices, mostly of thicker flakes that were calculated as one sheet, it was 0.34 eV off against 0.42, a gain that rests on one laboratory's series, with only 5 of 14 large calculated changes measured at half their size or more. One more measured contact gave no result, as its relaxation didn't settle. A later comparison, with one spectrum each of MoSSe, WSSe, PtTe₂, phosphorene, arsenene and PbI₂ (such as that of Sakano et al.), was worse: their hole barriers were 0.38 eV off (0.73 for phosphorene), and a change of channel 0.41 eV, against 0.73 for predicting none. Beyond those, only the dichalcogenides of Mo and W, PtSe₂, InSe and GaSe were compared. The other properties, the metallic compounds and most of the other contacts weren't.", "properties": {"electron barrier": {"bar": "missed, with an error of 0.23 eV in a change of contact in spectra, against 0.20 for predicting no change, though it met the bar in devices and, over all the spectra, for a change of channel", "least_change_taken_as_resolved": "0.45 eV"}, "hole barrier": {"bar": "missed, with an error of 0.23 eV in a change of contact in spectra, against 0.20 for predicting no change, though it met the bar in devices and, over all the spectra, for a change of channel", "least_change_taken_as_resolved": "0.45 eV"}}, "failed": {"a barrier's change between two contacts, against spectra": "an error in a change of 0.23 eV, against a bar of 0.40 and 0.20 for predicting no change, though it beat that against devices"}}, "limits": "This is an ideal, clean and static contact to an undoped sheet, unlike a metal that is evaporated straight onto one. The free sheet's edges are moved rigidly, which leaves out the contact's screening of the gap and the mixing of their states. Barriers read from transistors can be far lower. Only pure Fe, Co and Ni have spin, and no charge density wave is looked for, though a contact's free top layer can relax into one. The sheet can shift one thin slab's work function by up to about 0.3 eV.", "definitions": "The electron barrier is the sheet's conduction edge less the Fermi level, and the hole barrier the Fermi level less its valence edge. The spacing is between the two facing planes of atoms. The work of separation parts the two without letting either relax.", "free_sheet": {"structure": "matlockite type", "lattice_A": [3.898, 3.898], "ionisation_energy_eV": 7.879, "electron_affinity_eV": 4.886}, "values": {"electron_barrier_eV": 0.041, "hole_barrier_eV": 2.953, "work_function_of_slab_underside_eV": 5.016, "vacuum_level_change_on_adding_sheet_eV": -0.061, "rigid_work_of_separation_J_per_m2": 0.215, "spacing_between_outer_planes_A": 3.585}, "cells": [{"contact_thickness": "2 layers", "contact_strains": [0.0303, -0.0086], "area_A2": 75.99, "weight": 0.471, "values": {"electron_barrier_eV": 0.077, "hole_barrier_eV": 2.916, "work_function_of_slab_underside_eV": 5.048, "vacuum_level_change_on_adding_sheet_eV": -0.055, "rigid_work_of_separation_J_per_m2": 0.215, "spacing_between_outer_planes_A": 3.566}, "largest_force_eV_per_A": 0.007, "structure_from_learned_potential": {"cell_A": [[3.898, 0.0, 0.0], [0.0, 19.492, 0.0], [0.0, 0.0, 33.309]], "symbols": ["Bi", "Br", "Bi", "O", "O", "Br", "Bi", "Br", "Bi", "O", "O", "Br", "Bi", "Br", "Bi", "O", "O", "Br", "Bi", "Br", "Bi", "O", "O", "Br", "Bi", "Br", "Bi", "O", "O", "Br", "Te", "Te", "Te", "Te", "Te", "Te", "Ti", "Ti", "Ti", "Ti", "Ti", "Ti", "Te", "Te", "Te", "Te", "Te", "Te", "Te", "Te", "Te", "Te", "Te", "Te", "Ti", "Ti", "Ti", "Ti", "Ti", "Ti", "Te", "Te", "Te", "Te", "Te", "Te"], "positions_A": [[0.079, 2.418, 24.698], [2.027, 4.371, 26.305], [2.025, 4.369, 22.2], [0.078, 4.368, 23.445], [2.027, 2.417, 23.436], [0.076, 2.421, 20.542], [0.08, 6.324, 24.702], [2.027, 8.275, 26.303], [2.025, 8.275, 22.2], [0.079, 8.279, 23.444], [2.028, 6.324, 23.444], [0.08, 6.322, 20.606], [0.079, 10.231, 24.696], [2.026, 12.171, 26.308], [2.025, 12.174, 22.186], [0.078, 12.175, 23.429], [2.027, 10.232, 23.434], [0.076, 10.23, 20.54], [0.079, 14.122, 24.698], [2.027, 16.07, 26.308], [2.025, 16.069, 22.196], [0.078, 16.071, 23.448], [2.027, 14.119, 23.44], [0.078, 14.153, 20.567], [0.079, 18.019, 24.699], [2.026, 19.968, 26.309], [2.025, 19.965, 22.187], [0.078, 19.966, 23.43], [2.027, 18.023, 23.44], [0.078, 17.992, 20.565], [1.968, 16.164, 17.138], [0.016, 12.869, 17.06], [1.966, 9.635, 17.006], [0.015, 6.422, 16.948], [1.967, 3.205, 17.026], [0.017, -0.036, 17.082], [3.916, 15.097, 15.445], [1.964, 11.847, 15.356], [3.914, 8.613, 15.29], [1.962, 5.35, 15.283], [3.915, 2.11, 15.356], [1.965, 18.342, 15.432], [1.966, 14.07, 13.712], [0.016, 10.818, 13.629], [1.965, 7.546, 13.594], [0.015, 4.261, 13.605], [1.966, 1.011, 13.682], [0.017, 17.279, 13.729], [1.949, 16.244, 10.394], [0.0, 12.995, 10.394], [1.949, 9.746, 10.394], [0.0, 6.497, 10.394], [1.949, 3.249, 10.394], [0.0, 0.0, 10.394], [3.898, 15.161, 8.699], [1.949, 11.912, 8.699], [3.898, 8.663, 8.699], [1.949, 5.414, 8.699], [3.898, 2.166, 8.699], [1.949, 18.409, 8.699], [1.949, 14.078, 7.0], [0.0, 10.829, 7.0], [1.949, 7.58, 7.0], [0.0, 4.332, 7.0], [1.949, 1.083, 7.0], [0.0, 17.326, 7.0]]}, "structure_after_dft": {"cell_A": [[3.898, 0.0, 0.0], [0.0, 19.492, 0.0], [0.0, 0.0, 33.309]], "symbols": ["Bi", "Br", "Bi", "O", "O", "Br", "Bi", "Br", "Bi", "O", "O", "Br", "Bi", "Br", "Bi", "O", "O", "Br", "Bi", "Br", "Bi", "O", "O", "Br", "Bi", "Br", "Bi", "O", "O", "Br", "Te", "Te", "Te", "Te", "Te", "Te", "Ti", "Ti", "Ti", "Ti", "Ti", "Ti", "Te", "Te", "Te", "Te", "Te", "Te", "Te", "Te", "Te", "Te", "Te", "Te", "Ti", "Ti", "Ti", "Ti", "Ti", "Ti", "Te", "Te", "Te", "Te", "Te", "Te"], "positions_A": [[0.077, 2.416, 24.688], [2.027, 4.371, 26.274], [2.026, 4.364, 22.185], [0.078, 4.365, 23.436], [2.026, 2.416, 23.433], [0.075, 2.414, 20.579], [0.077, 6.32, 24.683], [2.027, 8.272, 26.273], [2.027, 8.275, 22.185], [0.078, 8.275, 23.433], [2.027, 6.321, 23.434], [0.081, 6.316, 20.63], [0.078, 10.224, 24.687], [2.027, 12.165, 26.278], [2.027, 12.169, 22.18], [0.077, 12.168, 23.429], [2.026, 10.223, 23.431], [0.074, 10.228, 20.573], [0.077, 14.12, 24.686], [2.027, 16.067, 26.28], [2.026, 16.067, 22.182], [0.078, 16.067, 23.443], [2.027, 14.114, 23.436], [0.08, 14.143, 20.606], [0.077, 18.014, 24.686], [2.027, 19.968, 26.28], [2.027, 19.964, 22.18], [0.077, 19.965, 23.429], [2.027, 18.02, 23.436], [0.078, 17.992, 20.598], [1.959, 16.16, 17.134], [0.008, 12.858, 17.048], [1.959, 9.62, 16.99], [0.007, 6.415, 16.926], [1.959, 3.212, 17.012], [0.008, -0.03, 17.076], [3.908, 15.092, 15.43], [1.957, 11.837, 15.339], [3.907, 8.604, 15.261], [1.956, 5.352, 15.252], [3.906, 2.114, 15.334], [1.958, 18.345, 15.424], [1.958, 14.066, 13.723], [0.008, 10.816, 13.634], [1.958, 7.544, 13.586], [0.008, 4.258, 13.602], [1.958, 1.008, 13.689], [0.009, 17.278, 13.746], [1.949, 16.244, 10.395], [0.0, 12.995, 10.395], [1.949, 9.746, 10.395], [0.0, 6.497, 10.395], [1.949, 3.249, 10.395], [0.0, 0.0, 10.395], [3.898, 15.161, 8.718], [1.949, 11.912, 8.718], [3.898, 8.663, 8.718], [1.949, 5.414, 8.718], [3.898, 2.166, 8.718], [1.949, 18.409, 8.718], [1.949, 14.078, 7.023], [0.0, 10.829, 7.023], [1.949, 7.58, 7.023], [0.0, 4.332, 7.023], [1.949, 1.083, 7.023], [0.0, 17.326, 7.023]]}}, {"contact_thickness": "2 layers", "contact_strains": [0.0094, -0.0287], "area_A2": 182.38, "weight": 0.529, "values": {"electron_barrier_eV": 0.008, "hole_barrier_eV": 2.986, "work_function_of_slab_underside_eV": 4.988, "vacuum_level_change_on_adding_sheet_eV": -0.066, "rigid_work_of_separation_J_per_m2": 0.215, "spacing_between_outer_planes_A": 3.602}, "largest_force_eV_per_A": 0.019, "structure_from_learned_potential": {"cell_A": [[7.797, 7.797, 0.0], [-15.594, 7.797, 0.0], [0.0, 0.0, 33.565]], "symbols": ["Bi", "Br", "Bi", "O", "O", "Br", "Bi", "Br", "Bi", "O", "O", "Br", "Bi", "Br", "Bi", "O", "O", "Br", "Bi", "Br", "Bi", "O", "O", "Br", "Bi", "Br", "Bi", "O", "O", "Br", "Bi", "Br", "Bi", "O", "O", "Br", "Bi", "Br", "Bi", "O", "O", "Br", "Bi", "Br", "Bi", "O", "O", "Br", "Bi", "Br", "Bi", "O", "O", "Br", "Bi", "Br", "Bi", "O", "O", "Br", "Bi", "Br", "Bi", "O", "O", "Br", "Bi", "Br", "Bi", "O", "O", "Br", "Te", "Te", "Te", "Te", "Te", "Te", "Te", "Te", "Te", "Te", "Te", "Te", "Te", "Te", "Te", "Ti", "Ti", "Ti", "Ti", "Ti", "Ti", "Ti", "Ti", "Ti", "Ti", "Ti", "Ti", "Ti", "Ti", "Ti", "Te", "Te", "Te", "Te", "Te", "Te", "Te", "Te", "Te", "Te", "Te", "Te", "Te", "Te", "Te", "Te", "Te", "Te", "Te", "Te", "Te", "Te", "Te", "Te", "Te", "Te", "Te", "Te", "Te", "Te", "Ti", "Ti", "Ti", "Ti", "Ti", "Ti", "Ti", "Ti", "Ti", "Ti", "Ti", "Ti", "Ti", "Ti", "Ti", "Te", "Te", "Te", "Te", "Te", "Te", "Te", "Te", "Te", "Te", "Te", "Te", "Te", "Te", "Te"], "positions_A": [[-12.386, 16.198, 24.955], [-10.437, 18.144, 26.557], [-10.448, 18.153, 22.45], [-12.39, 18.149, 23.703], [-10.444, 16.202, 23.682], [-12.422, 16.202, 20.823], [-8.49, 12.302, 24.916], [-6.544, 14.251, 26.527], [-6.546, 14.251, 22.412], [-8.493, 14.253, 23.661], [-6.543, 12.305, 23.653], [-8.493, 12.304, 20.775], [-8.487, 16.198, 24.931], [-6.537, 18.142, 26.54], [-6.55, 18.157, 22.426], [-8.492, 18.154, 23.682], [-6.545, 16.204, 23.66], [-8.53, 16.237, 20.803], [-8.488, 20.097, 24.954], [-6.536, 22.041, 26.558], [-6.55, 22.053, 22.448], [-8.49, 22.05, 23.703], [-6.541, 20.097, 23.684], [-8.492, 20.137, 20.825], [-4.596, 12.306, 24.924], [-2.65, 14.256, 26.533], [-2.642, 14.244, 22.419], [-4.596, 14.253, 23.654], [-2.645, 12.306, 23.674], [-4.59, 12.304, 20.774], [-4.592, 16.201, 24.916], [-2.641, 18.145, 26.527], [-2.649, 18.151, 22.411], [-4.591, 18.15, 23.658], [-2.643, 16.2, 23.655], [-4.601, 16.208, 20.775], [-4.589, 20.096, 24.932], [-2.638, 22.04, 26.54], [-2.654, 22.052, 22.427], [-4.589, 22.047, 23.685], [-2.644, 20.096, 23.658], [-4.597, 20.108, 20.779], [-0.694, 8.405, 24.964], [1.252, 10.354, 26.565], [1.252, 10.348, 22.458], [-0.696, 10.351, 23.698], [1.254, 8.403, 23.703], [-0.685, 8.402, 20.815], [-0.697, 12.307, 24.946], [1.247, 14.258, 26.55], [1.258, 14.244, 22.442], [-0.695, 14.248, 23.672], [1.254, 12.304, 23.697], [-0.691, 12.267, 20.811], [-0.697, 16.204, 24.923], [1.248, 18.154, 26.533], [1.258, 18.144, 22.418], [-0.692, 18.148, 23.655], [1.258, 16.201, 23.671], [-0.666, 16.169, 20.794], [3.204, 12.304, 24.96], [5.151, 14.253, 26.565], [5.155, 14.251, 22.457], [3.204, 14.252, 23.696], [5.154, 12.304, 23.702], [3.206, 12.297, 20.855], [3.201, 16.205, 24.945], [5.144, 18.158, 26.551], [5.158, 18.142, 22.44], [3.201, 18.151, 23.674], [5.156, 16.203, 23.697], [3.245, 16.198, 20.812], [0.08, -0.072, 17.244], [2.66, 2.534, 17.274], [-0.983, 3.556, 17.244], [-4.612, 4.622, 17.211], [-8.245, 5.681, 17.245], [-11.886, 6.698, 17.266], [5.266, 5.145, 17.276], [1.616, 6.183, 17.308], [-2.036, 7.206, 17.286], [-5.675, 8.252, 17.238], [-9.298, 9.308, 17.246], [4.245, 8.788, 17.25], [0.593, 9.836, 17.292], [-3.059, 10.858, 17.294], [-6.694, 11.893, 17.263], [0.579, 2.026, 15.529], [3.162, 4.638, 15.57], [-0.468, 5.671, 15.564], [-4.111, 6.719, 15.514], [-7.76, 7.762, 15.502], [-11.39, 8.792, 15.534], [5.773, 7.224, 15.533], [2.129, 8.269, 15.57], [-1.504, 9.303, 15.581], [-5.143, 10.346, 15.544], [-8.79, 11.396, 15.532], [-3.065, 3.068, 15.499], [-6.715, 4.112, 15.522], [-10.341, 5.143, 15.55], [-6.173, 13.974, 15.532], [-1.513, 1.518, 13.786], [1.078, 4.14, 13.819], [-2.547, 5.176, 13.793], [-6.205, 6.207, 13.782], [-9.855, 7.242, 13.795], [-13.474, 8.282, 13.796], [3.662, 6.727, 13.822], [0.034, 7.771, 13.834], [-3.588, 8.819, 13.809], [-7.239, 9.861, 13.793], [-10.894, 10.9, 13.812], [2.624, 10.35, 13.797], [-1.014, 11.391, 13.813], [-4.633, 12.438, 13.803], [-8.278, 13.484, 13.796], [0.0, 0.0, 10.465], [2.599, 2.599, 10.465], [-1.04, 3.639, 10.465], [-4.678, 4.678, 10.465], [-8.317, 5.718, 10.465], [-11.955, 6.757, 10.465], [5.198, 5.198, 10.465], [1.559, 6.238, 10.465], [-2.079, 7.277, 10.465], [-5.718, 8.317, 10.465], [-9.356, 9.356, 10.465], [4.158, 8.836, 10.465], [0.52, 9.876, 10.465], [-3.119, 10.916, 10.465], [-6.757, 11.955, 10.465], [0.52, 2.079, 8.735], [3.119, 4.678, 8.735], [-0.52, 5.718, 8.735], [-4.158, 6.757, 8.735], [-7.797, 7.797, 8.735], [-11.436, 8.836, 8.735], [5.718, 7.277, 8.735], [2.079, 8.317, 8.735], [-1.559, 9.356, 8.735], [-5.198, 10.396, 8.735], [-8.836, 11.436, 8.735], [-3.119, 3.119, 8.735], [-6.757, 4.158, 8.735], [-10.396, 5.198, 8.735], [-6.238, 14.034, 8.735], [-1.559, 1.559, 7.0], [1.04, 4.158, 7.0], [-2.599, 5.198, 7.0], [-6.238, 6.238, 7.0], [-9.876, 7.277, 7.0], [-13.515, 8.317, 7.0], [3.639, 6.757, 7.0], [0.0, 7.797, 7.0], [-3.639, 8.836, 7.0], [-7.277, 9.876, 7.0], [-10.916, 10.916, 7.0], [2.599, 10.396, 7.0], [-1.04, 11.436, 7.0], [-4.678, 12.475, 7.0], [-8.317, 13.515, 7.0]]}, "structure_after_dft": {"cell_A": [[7.797, 7.797, 0.0], [-15.594, 7.797, 0.0], [0.0, 0.0, 33.565]], "symbols": ["Bi", "Br", "Bi", "O", "O", "Br", "Bi", "Br", "Bi", "O", "O", "Br", "Bi", "Br", "Bi", "O", "O", "Br", "Bi", "Br", "Bi", "O", "O", "Br", "Bi", "Br", "Bi", "O", "O", "Br", "Bi", "Br", "Bi", "O", "O", "Br", "Bi", "Br", "Bi", "O", "O", "Br", "Bi", "Br", "Bi", "O", "O", "Br", "Bi", "Br", "Bi", "O", "O", "Br", "Bi", "Br", "Bi", "O", "O", "Br", "Bi", "Br", "Bi", "O", "O", "Br", "Bi", "Br", "Bi", "O", "O", "Br", "Te", "Te", "Te", "Te", "Te", "Te", "Te", "Te", "Te", "Te", "Te", "Te", "Te", "Te", "Te", "Ti", "Ti", "Ti", "Ti", "Ti", "Ti", "Ti", "Ti", "Ti", "Ti", "Ti", "Ti", "Ti", "Ti", "Ti", "Te", "Te", "Te", "Te", "Te", "Te", "Te", "Te", "Te", "Te", "Te", "Te", "Te", "Te", "Te", "Te", "Te", "Te", "Te", "Te", "Te", "Te", "Te", "Te", "Te", "Te", "Te", "Te", "Te", "Te", "Ti", "Ti", "Ti", "Ti", "Ti", "Ti", "Ti", "Ti", "Ti", "Ti", "Ti", "Ti", "Ti", "Ti", "Ti", "Te", "Te", "Te", "Te", "Te", "Te", "Te", "Te", "Te", "Te", "Te", "Te", "Te", "Te", "Te"], "positions_A": [[-12.389, 16.201, 24.93], [-10.435, 18.145, 26.516], [-10.444, 18.153, 22.43], [-12.391, 18.149, 23.686], [-10.444, 16.201, 23.67], [-12.418, 16.201, 20.842], [-8.491, 12.304, 24.901], [-6.542, 14.252, 26.495], [-6.542, 14.253, 22.397], [-8.492, 14.254, 23.651], [-6.543, 12.306, 23.645], [-8.494, 12.305, 20.802], [-8.488, 16.199, 24.912], [-6.534, 18.142, 26.505], [-6.544, 18.158, 22.409], [-8.491, 18.155, 23.67], [-6.543, 16.203, 23.651], [-8.524, 16.234, 20.829], [-8.49, 20.099, 24.93], [-6.536, 22.042, 26.517], [-6.547, 22.054, 22.422], [-8.491, 22.053, 23.685], [-6.541, 20.098, 23.67], [-8.492, 20.131, 20.846], [-4.594, 12.305, 24.907], [-2.651, 14.259, 26.5], [-2.643, 14.248, 22.402], [-4.596, 14.254, 23.645], [-2.646, 12.307, 23.661], [-4.592, 12.305, 20.799], [-4.593, 16.202, 24.901], [-2.638, 18.146, 26.494], [-2.647, 18.155, 22.397], [-4.59, 18.153, 23.65], [-2.644, 16.201, 23.646], [-4.598, 16.209, 20.802], [-4.592, 20.1, 24.914], [-2.636, 22.041, 26.505], [-2.651, 22.052, 22.409], [-4.59, 22.049, 23.67], [-2.645, 20.098, 23.65], [-4.597, 20.108, 20.808], [-0.696, 8.406, 24.936], [1.25, 10.356, 26.525], [1.251, 10.35, 22.432], [-0.698, 10.352, 23.68], [1.252, 8.404, 23.685], [-0.69, 8.404, 20.832], [-0.698, 12.306, 24.924], [1.244, 14.262, 26.512], [1.256, 14.25, 22.424], [-0.697, 14.25, 23.661], [1.252, 12.304, 23.682], [-0.692, 12.273, 20.834], [-0.698, 16.206, 24.906], [1.247, 18.157, 26.499], [1.259, 18.15, 22.403], [-0.694, 18.151, 23.646], [1.257, 16.203, 23.661], [-0.667, 16.172, 20.82], [3.202, 12.304, 24.933], [5.149, 14.255, 26.525], [5.157, 14.256, 22.433], [3.203, 14.254, 23.682], [5.154, 12.304, 23.686], [3.206, 12.298, 20.872], [3.2, 16.205, 24.923], [5.14, 18.163, 26.514], [5.157, 18.147, 22.416], [3.2, 18.153, 23.661], [5.155, 16.205, 23.68], [3.236, 16.198, 20.837], [0.079, -0.08, 17.207], [2.657, 2.53, 17.234], [-0.982, 3.551, 17.206], [-4.61, 4.611, 17.18], [-8.244, 5.67, 17.211], [-11.885, 6.689, 17.23], [5.264, 5.139, 17.236], [1.619, 6.175, 17.26], [-2.031, 7.198, 17.243], [-5.67, 8.243, 17.206], [-9.3, 9.3, 17.214], [4.244, 8.779, 17.21], [0.596, 9.825, 17.248], [-3.053, 10.847, 17.253], [-6.691, 11.884, 17.229], [0.576, 2.02, 15.489], [3.164, 4.63, 15.52], [-0.47, 5.663, 15.518], [-4.111, 6.71, 15.481], [-7.757, 7.755, 15.475], [-11.39, 8.786, 15.499], [5.774, 7.22, 15.492], [2.131, 8.265, 15.521], [-1.504, 9.299, 15.533], [-5.144, 10.341, 15.508], [-8.789, 11.39, 15.499], [-3.066, 3.064, 15.465], [-6.711, 4.109, 15.486], [-10.342, 5.141, 15.511], [-6.175, 13.971, 15.496], [-1.515, 1.513, 13.773], [1.078, 4.128, 13.799], [-2.552, 5.168, 13.779], [-6.205, 6.202, 13.773], [-9.852, 7.236, 13.786], [-13.474, 8.274, 13.784], [3.667, 6.719, 13.802], [0.035, 7.762, 13.814], [-3.591, 8.808, 13.797], [-7.239, 9.851, 13.785], [-10.888, 10.887, 13.797], [2.626, 10.347, 13.782], [-1.011, 11.388, 13.799], [-4.633, 12.43, 13.792], [-8.276, 13.474, 13.784], [0.0, 0.0, 10.499], [2.599, 2.599, 10.499], [-1.04, 3.639, 10.499], [-4.678, 4.678, 10.499], [-8.317, 5.718, 10.499], [-11.955, 6.757, 10.499], [5.198, 5.198, 10.499], [1.559, 6.238, 10.499], [-2.079, 7.277, 10.499], [-5.718, 8.317, 10.499], [-9.356, 9.356, 10.499], [4.158, 8.836, 10.499], [0.52, 9.876, 10.499], [-3.119, 10.916, 10.499], [-6.757, 11.955, 10.499], [0.52, 2.079, 8.79], [3.119, 4.678, 8.79], [-0.52, 5.718, 8.79], [-4.158, 6.757, 8.79], [-7.797, 7.797, 8.79], [-11.436, 8.836, 8.79], [5.718, 7.277, 8.79], [2.079, 8.317, 8.79], [-1.559, 9.356, 8.79], [-5.198, 10.396, 8.79], [-8.836, 11.436, 8.79], [-3.119, 3.119, 8.79], [-6.757, 4.158, 8.79], [-10.396, 5.198, 8.79], [-6.238, 14.034, 8.79], [-1.559, 1.559, 7.062], [1.04, 4.158, 7.062], [-2.599, 5.198, 7.062], [-6.238, 6.238, 7.062], [-9.876, 7.277, 7.062], [-13.515, 8.317, 7.062], [3.639, 6.757, 7.062], [0.0, 7.797, 7.062], [-3.639, 8.836, 7.062], [-7.277, 9.876, 7.062], [-10.916, 10.916, 7.062], [2.599, 10.396, 7.062], [-1.04, 11.436, 7.062], [-4.678, 12.475, 7.062], [-8.317, 13.515, 7.062]]}}], "notes_on_the_results": {"notes": ["in the first cell, the contact's top layer has distorted, by up to 0.11 Å, as in a charge density wave that fits this cell or by the sheet's pull, while the slab's bottom was held flat, so the barriers and the step in the vacuum level include any change that this makes in the contact"]}, "run_times": ["starting structure from the learned potential PET-MAD, 2 runs (66 to 162 atoms): 37 to 61 s each on 16 vCPUs (AMD EPYC).", "r²SCAN+rVV10 relaxation in our DFT code (66 atoms): 502 s on 16 vCPUs (AMD EPYC).", "r²SCAN+rVV10 single point in our DFT code (66 atoms): 177 s on 16 vCPUs (Intel Xeon).", "r²SCAN+rVV10 single points on the whole and its two parts in our DFT code (66 atoms): 278 s on 16 vCPUs (Intel Xeon).", "r²SCAN+rVV10 relaxation in our DFT code (162 atoms): 1,004 s on 60 vCPUs (AMD EPYC).", "r²SCAN+rVV10 single point in our DFT code (162 atoms): 629 s on 60 vCPUs (Intel Xeon).", "r²SCAN+rVV10 single points on the whole and its two parts in our DFT code (162 atoms): 570 s on 60 vCPUs (Intel Xeon).", "HSE06 run on the free sheet of BiOBr for its spin–orbit shifts, without the coupling, started from r²SCAN, in our DFT code (6 atoms): 557 s on 16 vCPUs (Intel Xeon).", "HSE06 run on the free sheet of BiOBr for its spin–orbit shifts, with the coupling, started from r²SCAN, in our DFT code (6 atoms): 3,389 s on 16 vCPUs (Intel Xeon)."]}